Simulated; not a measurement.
{"formula": "GaSI", "space_group": "Pca2_1", "property": "band gap", "method": {"name": "HSE06, without phonons or spin–orbit coupling, but for the values that name the coupling", "program": "dft", "known_error": "In our tests on 150 semiconductors to which it gave 1 to 4 eV, HSE06 missed the measured gap by 0.3 eV on average, and was up to about 1 eV too narrow in ionic ones."}, "notes": ["The change that spin–orbit coupling makes to the gap is from HSE06 made self-consistent with it.", "In our tests on 16 gaps under 4 eV, HSE06 with the coupling was 0.2 eV narrower than measured on average, and it can be 1 eV narrower in an ionic crystal."], "caution": "The crystal's structure or ground state is in some doubt; see the notes after the results.", "structure": {"cell": {"a": 6.447, "b": 9.297, "c": 6.065}, "sites": [["Ga", "4a", 0.0875, 0.1106, 0], ["S", "4a", 0.0706, 0.0974, 0.3824], ["I", "4a", 0.0307, 0.6482, 0.3782]], "relaxed_in": "r²SCAN+rVV10", "starting_structure": "a calculated one, made by putting other elements into a structure from the Materials Project or the Crystallography Open Database and relaxing it with the learned potential PET-OMat"}, "values": {"band_gap_eV": 3.22, "gap_type": "direct", "valence_top_at": "Γ", "conduction_bottom_at": "Γ", "least_direct_gap_eV": 3.22, "band_gap_with_spin_orbit_eV": 2.91, "least_direct_gap_with_spin_orbit_eV": 2.91}, "ground_state": {"method": "r²SCAN+rVV10", "program": "dft", "energy_above_hull_meV_per_atom": 0, "band_gap_eV": 2.63, "band_gap_with_spin_orbit_eV": 2.35, "magnetic_order": "none"}, "notes_on_the_results": {"notes": ["The remaining notes are on the crystal's structure and ground state.", "Learned potentials relaxed some other structures of this formula and put them higher, and DFT didn't calculate them, so one may still be lower."]}, "run_times": {"this_property": ["HSE06 single point with band energies, 2 runs (12 atoms): 12 s (18 k-points, bands at 1 k-point) and 47 s (24 k-points, bands at 5 k-points) on 16 vCPUs.", "HSE06+SOC single point with band energies (12 atoms, 18 k-points, bands at 1 k-point): 45 s on 32 vCPUs (AMD EPYC).", "Together these used 40 vCPU-minutes."]}}